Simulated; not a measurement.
{"title": "First ligand exchange, on β-Si₃N₄(0001) with 6.0 NH₂ and 6.0 NH per nm²: AsCl₃ binds at N–H and loses Cl as HCl", "sort": "first ligand exchange", "process": "Steps of this sort occur in a precursor's half-cycle of atomic layer deposition. These molecules and this surface are one of many combinations that were calculated for comparison, and need not be a working process.", "equation": "N–H* + AsCl₃ → N–AsCl₂* + HCl", "notation": "A star marks what is bound to the surface.", "surface": "β-Si₃N₄(0001) with 6.0 NH₂ and 6.0 NH per nm²", "molecules": ["AsCl₃, arsenic trichloride", "HCl, hydrogen chloride"], "series": [{"series": "on several surfaces: AsCl₃ binds at X–H and loses Cl as HCl", "what_changes": "the surface", "here": "β-Si₃N₄(0001) with 6.0 NH₂ and 6.0 NH per nm²"}, {"series": "on β-Si₃N₄(0001) with 6.0 NH₂ and 6.0 NH per nm²: MCl₃ binds at N–H and loses Cl as HCl", "what_changes": "the central atom M", "here": "As"}, {"series": "on β-Si₃N₄(0001) with 6.0 NH₂ and 6.0 NH per nm²: AsL₃ binds at N–H and loses L as HL", "what_changes": "the ligand L", "here": "Cl"}], "method": {"slab": "The slab was cut from the bulk crystal, with five atomic planes. Its lowest layers are held at the bulk's places, and their cut bonds are capped with H. Its top was annealed with the learned potential PET-MAD-S 1.6, and r²SCAN+rVV10 then chose among several forms. The cell has r²SCAN+rVV10's own lattice constants. The crystal's own narrow channels run straight through the slab, to its held back. For this record DFT relaxed all but the 60 held atoms of the slab's 159 (Si₄₅N₆₉H₄₅), in a periodic cell of 13.16 by 13.16 Å at 120° (1.50 nm²) that is 25 Å high. Any DFT that went into making the slab beforehand, as for its lattice constants, was done in our DFT code, another plane-wave PAW code.", "dft": "Plane-wave PAW DFT in VASP 6.6.1, with a cutoff of 500 eV, the Γ point alone, Gaussian smearing of 0.01 eV and a dipole correction. Each gas is one molecule in a box, at the same cutoff. The PAW datasets are VASP's As_d, Cl_h, H_GW, N_GW_new and Si, whose projectors are applied in real space on slabs. Structures were converged on r²SCAN+rVV10's own forces, to 0.03 eV/Å unless a doubt says otherwise, by our optimiser, in which a learned potential only chooses the next point. Each energy is then a single point from a fresh start, with its total moment held at a whole number. Where a closed shell on a slab had orbitals that polarise easily, or a narrow gap, a start with opposed moments was tried too, and a triplet if that won, if the gap was narrow or, in r²SCAN+rVV10, if one atom had filled and empty levels close together. A molecule with a small gap was tried at other total moments. Other methods began from r²SCAN+rVV10's moments, and on a slab kept an open shell's total. The lowest state is given, and that search can miss a lower one. The values in HSE06-D3(BJ), rev-vdW-DF2 and RPBE are such single points on r²SCAN+rVV10's structures, and not those methods' own minima or saddles. RPBE has no dispersion term, so can put a state that dispersion binds, as it does a large adsorbed molecule, far too high. Short launches in RPBE start each run, seed its spins, and print the charges of r²SCAN+rVV10's orbitals, which they then hold still. Their energies and forces, of which VASP can warn, aren't used.", "search": "Paths were searched with the potential PET-MAD (PET-MAD-S 1.6, learned from r²SCAN without spin), with D3(BJ) added. From 16 choices of reacting atoms it relaxed 206 poses with the bonds half made, tried to climb from 33 of them to saddles, and drove the bonds from 20 other starts, and found 36 paths, repeats included. The choices were of these sorts: at an NH₂ bonded to one Si, with that group's own hydrogen; at an NH₂ bonded to one Si, with the proton brought to an NH bonded to two Si; at an NH₂ bonded to one Si, with the proton brought to an NH₂ bonded to one Si; at an NH bonded to two Si, with that group's own hydrogen; at an NH bonded to two Si, with the proton brought to an NH₂ bonded to one Si; at an NH bonded to two Si, with the proton brought to an NH bonded to two Si. A second learned potential made 152 further searches for saddles and relaxed 200 poses of the adsorbed gas. 7 of the lowest paths were then tried in DFT. The record gives one that runs downhill from the gas if there is one, and otherwise the lowest, preferring those without side reactions. Each saddle has a negative curvature in DFT, and was followed down on both sides. A lower path, or another reaction altogether, may exist. Any barrier between the gas and the path's start wasn't searched for in DFT.", "clusters": "A value “on a cluster” is the slab's in HSE06-D3(BJ), plus the named method's less HSE06-D3(BJ)'s on H11AsCl3N3Si3, which is cut from each structure around the reacting atoms, with H on its 8 cut bonds. A gas is its own cluster. Those runs are PySCF's, all-electron and scalar-relativistic (X2C), with density fitting and no counterpoise correction. The functionals are in x2c-TZVPPall with added diffuse functions, and the VV10 and rVV10 terms are evaluated on densities that were converged without them. CCSD(T) is on restricted Hartree–Fock orbitals in x2c-TZVPPall, with a frozen core, and without the empty natural orbitals that MP2 and HSE06 hardly fill. MP2 adds those orbitals and the step to x2c-QZVPPall with diffuse functions, without extrapolating. Whatever the cluster leaves out, such as most of a molecule's binding by dispersion, stays the hybrid's. As a test of the cut, the change from r²SCAN+rVV10 to HSE06-D3(BJ) in the barrier differs by 0.04 eV between cluster and slab, or 4% of that value. In six other cases, ωB97M-V's values on a cluster lay a mean 0.07 eV (6%) from its values on the whole slab in our DFT code, mostly binding more, and 0.19 eV (25%) for one adsorption.", "zero_point_terms": "They are harmonic, from the vibrations of 12 atoms at and around the reacting bonds, with all the others held. Each is for r²SCAN+rVV10's own states, and needn't suit a method whose value is between others. DFT's are from central differences of 0.03 Å, which soften the turning of an X–H, so that a free H₂'s or HF's reads up to about 200i cm⁻¹. "}, "known_errors": ["This sort of step missed our check against measurements. Against 4 measured apparent activation energies, of silanes with silica's OH and of water with Al–CH₃, with zero-point terms added, r²SCAN+rVV10 was off by 0.27 eV on average (31% of their mean size), and too low in 2. On the same structures the error was 0.26 eV (30%) in HSE06-D3(BJ), 0.28 eV (33%) in rev-vdW-DF2, 0.48 eV (56%) in RPBE. Of 5 differences over 0.3 eV between those cases, r²SCAN+rVV10 had the right sign in 3, and was off by 0.45 eV (55%) on average. One reference was measured in supercritical CO₂, and one is our slope through two measured rates. No barrier of a metal precursor, or on a nitride, was checked. As a rough test of energies, one molecule's ligand exchanges in r²SCAN+rVV10 released this share of a whole cycle's measured heat, which includes the film's condensation: 72% for Al₂O₃. These checks, and any counts of repeated searches, are from calculations in our DFT code, another code. On our DFT code's structures for 81 cases, VASP's barriers and energies differed from that code's by a mean 0.016 eV in r²SCAN+rVV10 (1.4% of their mean size), by 0.009 eV or less in HSE06-D3(BJ) and RPBE (under 1%), and by 0.031 eV in rev-vdW-DF2 (3%). In the 38 quickest of 64 cases that were repeated whole, r²SCAN+rVV10's values differed by a median 0.013 eV (1%). But three of those searches ended with another path or site, and had values up to fourfold, or 1.5 eV, apart.", "In 97 random steps of this kind, searched with one potential, a second search with twice the tries found a path more than 0.1 eV lower, or one with no barrier, in 16, where barriers averaged 0.9 eV. Three slower ones hadn't ended, and neither search can find a mechanism that wasn't among its routes.", "In our DFT code, a finer k-mesh moved barriers and reaction energies by under 0.01 eV on average (under 1%), and by 0.17 eV at most.", "Energies are electronic ones, extrapolated to no smearing, with no zero-point, thermal or entropy terms and no spin–orbit coupling. They hold for this slab and coverage, and the slab's size wasn't varied for this case."], "doubts": ["Some of these results are doubtful; see the notes after them."], "reacting_bonds": {"site_and_mechanism": "at an NH₂ bonded to one Si, with the proton brought to an NH bonded to two Si (as the search began, since a pair that it drew together doesn't meet on the path)", "bonds_to_form": ["As160–N134"], "bonds_to_break": ["N134–H137", "As160–Cl162"], "pairs_that_the_search_drew_together": ["H137–Cl162", "H137–N104"]}, "outcome": "Two saddles were found on the path.", "values": [{"quantity": "barrier", "definition": "The energy of saddle 1 less that of the adsorbed complex. It's the path's largest rise from a minimum to a later saddle. The path itself starts 0.41 eV above the latter, and no barrier between those two was calculated. In ωB97M-V on a cluster, another of the path's saddles or minima gives a larger value, which is the one given.", "eV": {"r²SCAN+rVV10": 1.01, "CCSD(T) on a cluster": 0.98, "HSE06-D3(BJ)": 0.94, "rev-vdW-DF2": 1.04, "RPBE": 1.19, "ωB97M-V on a cluster": 1.02}, "agreement": "The slab's 3 methods with dispersion span 0.10 eV, or 10% of r²SCAN+rVV10's value.", "zero_point_term_to_add_eV": {"r²SCAN+rVV10": 0.0}}, {"quantity": "saddle's energy from the gas", "definition": "The energy of saddle 1 less that of the reactants apart. It's negative where the saddle lies below the gas's level. In ωB97M-V on a cluster, another of the path's saddles or minima gives a larger value, which is the one given.", "eV": {"r²SCAN+rVV10": -0.1, "CCSD(T) on a cluster": -0.12, "HSE06-D3(BJ)": -0.24, "rev-vdW-DF2": 0.02, "RPBE": 1.23, "ωB97M-V on a cluster": -0.11}, "agreement": "The slab's 3 methods with dispersion lie on both sides of zero, and span 0.26 eV. RPBE, without dispersion, has the opposite sign to r²SCAN+rVV10.", "zero_point_term_to_add_eV": {"r²SCAN+rVV10": 0.02}}, {"quantity": "reverse barrier", "definition": "The energy of saddle 1 less that of the path's end. It's the largest such rise on the way back from the path's end. In ωB97M-V on a cluster, another of the path's saddles or minima gives a larger value, which is the one given.", "eV": {"r²SCAN+rVV10": 0.12, "CCSD(T) on a cluster": 0.27, "HSE06-D3(BJ)": 0.14, "rev-vdW-DF2": 0.15, "RPBE": 0.49, "ωB97M-V on a cluster": 0.22}, "agreement": "The slab's 3 methods with dispersion span 0.03 eV, or 25% of r²SCAN+rVV10's value.", "zero_point_term_to_add_eV": {"r²SCAN+rVV10": 0.11}}, {"quantity": "largest rise", "definition": "Each method's own largest rise from one state to a later one, between the reactants and the products, among the states that it calculated. In r²SCAN+rVV10 it's from the adsorbed complex to saddle 1.", "eV": {"r²SCAN+rVV10": 1.01, "CCSD(T) on a cluster": 0.98, "HSE06-D3(BJ)": 0.94, "rev-vdW-DF2": 1.04, "RPBE": 1.23, "ωB97M-V on a cluster": 1.02}, "agreement": "The slab's 3 methods with dispersion span 0.10 eV, or 10% of r²SCAN+rVV10's value.", "zero_point_term_to_add_eV": {"r²SCAN+rVV10": 0.0}}, {"quantity": "adsorption energy", "definition": "The energy of the adsorbed complex less that of the reactants apart. It's negative where the gas binds, before it reacts. Only places near the reacting sites were searched.", "eV": {"r²SCAN+rVV10": -1.11, "CCSD(T) on a cluster": -1.1, "HSE06-D3(BJ)": -1.18, "rev-vdW-DF2": -1.02, "RPBE": 0.05, "ωB97M-V on a cluster": -1.14}, "agreement": "The slab's 3 methods with dispersion agree on the sign, and span 0.16 eV, or 14% of r²SCAN+rVV10's value. RPBE, without dispersion, has the opposite sign to r²SCAN+rVV10.", "zero_point_term_to_add_eV": {"r²SCAN+rVV10": 0.02}}, {"quantity": "reaction energy", "definition": "The energy of the products apart less that of the reactants apart. It's negative where the step releases energy. The surface after was relaxed from this path's end, and may not be in its lowest form.", "eV": {"r²SCAN+rVV10": -0.1, "CCSD(T) on a cluster": -0.33, "HSE06-D3(BJ)": -0.26, "rev-vdW-DF2": -0.05, "RPBE": 0.43, "ωB97M-V on a cluster": -0.26}, "agreement": "The slab's 3 methods with dispersion agree on the sign, and span 0.21 eV. RPBE, without dispersion, has the opposite sign to r²SCAN+rVV10.", "zero_point_term_to_add_eV": {"r²SCAN+rVV10": -0.12}}, {"quantity": "reaction energy before anything leaves", "definition": "The energy of the path's end less that of the reactants apart.", "eV": {"r²SCAN+rVV10": -0.22, "CCSD(T) on a cluster": -0.4, "HSE06-D3(BJ)": -0.38, "rev-vdW-DF2": -0.13, "RPBE": 0.75, "ωB97M-V on a cluster": -0.33}, "agreement": "The slab's 3 methods with dispersion agree on the sign, and span 0.25 eV, or 114% of r²SCAN+rVV10's value. RPBE, without dispersion, has the opposite sign to r²SCAN+rVV10.", "zero_point_term_to_add_eV": {"r²SCAN+rVV10": -0.09}}, {"quantity": "desorption energy of what leaves", "definition": "The energy of the products apart less that of the path's end. It includes the surface's relaxation afterwards, and no barrier to it was searched for.", "eV": {"r²SCAN+rVV10": 0.12, "CCSD(T) on a cluster": 0.07, "HSE06-D3(BJ)": 0.12, "rev-vdW-DF2": 0.08, "RPBE": -0.32, "ωB97M-V on a cluster": 0.08}, "agreement": "The slab's 3 methods with dispersion agree on the sign, and span 0.04 eV, or 33% of r²SCAN+rVV10's value. RPBE, without dispersion, has the opposite sign to r²SCAN+rVV10.", "zero_point_term_to_add_eV": {"r²SCAN+rVV10": -0.03}}], "rate_constants": {"about": "log₁₀ of rates in s⁻¹ over one saddle at one site, by harmonic transition-state theory. Each takes its method's energies, and r²SCAN+rVV10's quantum vibrations of the atoms that the zero-point terms cover, with those under 50 cm⁻¹ raised to that. The spread is that of the methods with dispersion. It isn't the whole error, since tunnelling, other paths, anharmonic motion and the other atoms' entropy are left out. None is given where a barrier is too low for the theory, or from a molecule that the method binds by under 3kT. They haven't been checked against measurements, and aren't rates of growth or etching.", "tables": [{"of": "From the gas over saddle 1. It's for a free site and an ideal gas at 1 Torr, and holds while adsorbed molecules mostly desorb again. None is given where they would mostly fill the site.", "rates": [{"celsius": 200, "log10_per_second": {"r²SCAN+rVV10": 0.0, "CCSD(T) on a cluster": 0.3, "HSE06-D3(BJ)": null, "rev-vdW-DF2": -1.2, "RPBE": -14.2, "ωB97M-V on a cluster": 0.4}}, {"celsius": 300, "log10_per_second": {"r²SCAN+rVV10": -0.1, "CCSD(T) on a cluster": 0.2, "HSE06-D3(BJ)": 1.2, "rev-vdW-DF2": -1.1, "RPBE": -11.8, "ωB97M-V on a cluster": 0.3}, "spread_in_decades": 2.3}, {"celsius": 400, "log10_per_second": {"r²SCAN+rVV10": -0.1, "CCSD(T) on a cluster": 0.1, "HSE06-D3(BJ)": 0.9, "rev-vdW-DF2": -1.0, "RPBE": -10.1, "ωB97M-V on a cluster": 0.2}, "spread_in_decades": 1.9}]}, {"of": "From the adsorbed complex over saddle 1. The molecule can desorb instead, so this doesn't rank gases by how readily they react.", "rates": [{"celsius": 100, "log10_per_second": {"r²SCAN+rVV10": -2.1, "CCSD(T) on a cluster": -1.6, "HSE06-D3(BJ)": -1.1, "rev-vdW-DF2": -2.5, "RPBE": null, "ωB97M-V on a cluster": -1.9}, "spread_in_decades": 1.4}, {"celsius": 200, "log10_per_second": {"r²SCAN+rVV10": 0.7, "CCSD(T) on a cluster": 1.1, "HSE06-D3(BJ)": 1.5, "rev-vdW-DF2": 0.4, "RPBE": null, "ωB97M-V on a cluster": 0.9}, "spread_in_decades": 1.1}, {"celsius": 300, "log10_per_second": {"r²SCAN+rVV10": 2.5, "CCSD(T) on a cluster": 2.8, "HSE06-D3(BJ)": 3.2, "rev-vdW-DF2": 2.3, "RPBE": null, "ωB97M-V on a cluster": 2.6}, "spread_in_decades": 0.9}, {"celsius": 400, "log10_per_second": {"r²SCAN+rVV10": 3.8, "CCSD(T) on a cluster": 4.0, "HSE06-D3(BJ)": 4.3, "rev-vdW-DF2": 3.6, "RPBE": null, "ωB97M-V on a cluster": 3.9}, "spread_in_decades": 0.7}]}]}, "notes": ["Where two minima follow each other on the path, the saddle between them wasn't located. They can differ in conformation or in bonding.", "A separate search over sites and conformers found no product of this equation alone that lies more than 0.05 eV below this path's.", "HSE06-D3(BJ)'s exact exchange is on VASP's coarser grid (PRECFOCK = Fast). "], "states": {"about": "All of these are r²SCAN+rVV10's, unless a key names another method. An atom's number is its place in the cell, and a bonded neighbour is any atom within about 1.3 times the sum of the covalent radii, which at a saddle can be a mere contact. Energies count from the surface before the step, with any arriving gas far away. An imaginary wavenumber is from DFT's curvature along a direction that the optimiser's model gave, so its size is roughly a lower limit. Stiff vibrations are the harmonic ones above 1300 cm⁻¹, of the atoms around the reacting bonds alone. A slab's gap and edges are those of the whole thin slab at its k-points, surface states and underside included, so they aren't the material's own. Where a molecule has no bound empty level, its LUMO is a state of its box. The dipole is the whole cell's, and is positive where its positive end is on top. Bader's charges are from VASP's smooth valence density, in basins that critic2 found, and in tests lay up to 0.23 e from those of our DFT code (about 6% of Si's, and 10% of H's). ", "in_order": [{"state": "the surface before the step", "is": "a minimum", "lengths_Å": {"N134–H137": 1.01, "H137–N104": 3.8}, "stiff_vibrations_per_cm": [1527, 3393, 3502, 3603], "bonded_neighbours_Å": {"N104": "H128 1.02, Si68 1.71, Si91 1.71", "N134": "H140 1.01, H137 1.01, Si86 1.73", "H137": "N134 1.01"}, "bader_charges_e": {"N104": -2.02, "N134": -1.67, "H137": 0.43}, "gap_eV": {"r²SCAN+rVV10": 3.7, "HSE06-D3(BJ)": 4.14}, "band_edges_from_the_vacuum_eV": {"r²SCAN+rVV10": {"highest_filled": -4.24, "lowest_empty": -0.54}, "HSE06-D3(BJ)": {"highest_filled": -4.86, "lowest_empty": -0.72}}, "dipole_e_Å": 0.75}, {"state": "the arriving gas", "is": "a molecule of AsCl₃", "lengths_Å": {"As160–Cl162": 2.18}, "bonded_neighbours_Å": {"As160": "Cl161 2.18, Cl163 2.18, Cl162 2.18", "Cl162": "As160 2.18"}, "bader_charges_e": {"As160": 1.35, "Cl162": -0.45}, "homo_lumo_gap_eV": {"r²SCAN+rVV10": 5.13, "HSE06-D3(BJ)": 5.9}}, {"state": "the adsorbed complex", "is": "a minimum off the path, the lowest that was found with the gas whole, which may lie at another site", "energy_eV": -1.11, "lengths_Å": {"As160–Cl162": 2.23, "As160–N142": 2.95, "As160–N153": 2.95}, "stiff_vibrations_per_cm": [1529, 3458, 3465, 3557], "bonded_neighbours_Å": {"N142": "H148 1.01, H146 1.02, Si88 1.75", "N153": "H159 1.01, H156 1.02, Si93 1.75", "As160": "Cl161 2.23, Cl163 2.23, Cl162 2.23", "Cl162": "As160 2.23"}, "bader_charges_e": {"N142": -1.64, "N153": -1.65, "As160": 1.34, "Cl162": -0.5, "sum over the atoms from the gas": -0.15}, "gap_eV": {"r²SCAN+rVV10": 2.79, "HSE06-D3(BJ)": 3.7}, "dipole_e_Å": -0.01}, {"state": "the path's start", "is": "a minimum", "energy_eV": -0.7, "lengths_Å": {"As160–N134": 1.96, "N134–H137": 1.02, "As160–Cl162": 2.42, "H137–Cl162": 2.64, "H137–N104": 3.08}}, {"state": "saddle 1", "is": "a saddle", "energy_eV": -0.1, "lengths_Å": {"As160–N134": 1.94, "N134–H137": 1.07, "As160–Cl162": 3.48, "H137–Cl162": 1.97, "H137–N104": 3.61}, "angles_deg": {"H137–N134–As160": 99, "Cl162–As160–N134": 59}, "stiff_vibrations_per_cm": [1445, 2564, 3043, 3371], "bonded_neighbours_Å": {"N104": "H128 1.02, Si68 1.72, Si91 1.73", "N134": "H140 1.04, H137 1.07, Si86 1.85, As160 1.94", "H137": "N134 1.07", "As160": "N134 1.94, Cl161 2.18, Cl163 2.20", "Cl162": "none"}, "bader_charges_e": {"N104": -2.01, "N134": -1.61, "H137": 0.52, "As160": 1.39, "Cl162": -0.76}, "gap_eV": {"r²SCAN+rVV10": 2.75, "HSE06-D3(BJ)": 3.72}, "dipole_e_Å": -0.23}, {"state": "intermediate 1", "is": "a minimum", "energy_eV": -0.13, "lengths_Å": {"As160–N134": 1.95, "N134–H137": 1.1, "As160–Cl162": 3.87, "H137–Cl162": 1.89, "H137–N104": 3.75}}, {"state": "intermediate 2", "is": "a minimum", "energy_eV": -0.22, "lengths_Å": {"As160–N134": 1.92, "N134–H137": 1.13, "As160–Cl162": 3.83, "H137–Cl162": 1.8, "H137–N104": 3.25}}, {"state": "saddle 2", "is": "a saddle", "energy_eV": -0.17, "lengths_Å": {"As160–N134": 1.87, "N134–H137": 1.41, "As160–Cl162": 3.75, "H137–Cl162": 1.48, "H137–N104": 3.43}, "angles_deg": {"H137–N134–As160": 104, "Cl162–As160–N134": 48}, "imaginary_wavenumber_per_cm": 344, "stiff_vibrations_per_cm": [3020, 3280], "bonded_neighbours_Å": {"N104": "H128 1.03, Si68 1.72, Si91 1.73", "N134": "H140 1.04, Si86 1.79, As160 1.87", "H137": "Cl162 1.48", "As160": "N134 1.87, Cl163 2.20, Cl161 2.22", "Cl162": "H137 1.48"}, "bader_charges_e": {"N104": -2.0, "N134": -1.65, "H137": 0.44, "As160": 1.38, "Cl162": -0.59}, "gap_eV": {"r²SCAN+rVV10": 3.12, "HSE06-D3(BJ)": 4.06}, "dipole_e_Å": -0.25}, {"state": "the path's end", "is": "a minimum", "energy_eV": -0.22, "lengths_Å": {"As160–N134": 1.81, "N134–H137": 2.34, "As160–Cl162": 4.17, "H137–Cl162": 1.29, "H137–N104": 4.04}, "stiff_vibrations_per_cm": [2759, 3279, 3321], "bonded_neighbours_Å": {"N104": "H128 1.03, Si68 1.72, Si91 1.72", "N134": "H140 1.03, Si86 1.75, As160 1.81", "H137": "Cl162 1.29", "As160": "N134 1.81, Cl163 2.21, Cl161 2.25", "Cl162": "H137 1.29"}, "bader_charges_e": {"N104": -2.02, "N134": -1.72, "H137": 0.32, "As160": 1.38, "Cl162": -0.35}, "gap_eV": {"r²SCAN+rVV10": 3.01, "HSE06-D3(BJ)": 3.94}, "dipole_e_Å": -0.06}, {"state": "the surface after the step", "is": "a minimum", "lengths_Å": {"As160–N134": 1.79}, "stiff_vibrations_per_cm": [3341, 3400], "bonded_neighbours_Å": {"N104": "H128 1.02, Si68 1.71, Si91 1.72", "N134": "H140 1.02, Si86 1.75, As160 1.79", "As160": "N134 1.79, Cl163 2.21, Cl161 2.26"}, "bader_charges_e": {"N104": -2.03, "N134": -1.71, "As160": 1.38}, "gap_eV": {"r²SCAN+rVV10": 2.86, "HSE06-D3(BJ)": 3.8}, "band_edges_from_the_vacuum_eV": {"r²SCAN+rVV10": {"highest_filled": -4.98, "lowest_empty": -2.11}, "HSE06-D3(BJ)": {"highest_filled": -5.58, "lowest_empty": -1.78}}, "dipole_e_Å": 0.15}, {"state": "the leaving gas", "is": "a molecule of HCl", "lengths_Å": {"H137–Cl162": 1.28}, "stiff_vibrations_per_cm": [2976], "bonded_neighbours_Å": {"H137": "Cl162 1.28", "Cl162": "H137 1.28"}, "bader_charges_e": {"H137": 0.3, "Cl162": -0.3}, "homo_lumo_gap_eV": {"r²SCAN+rVV10": 7.8, "HSE06-D3(BJ)": 8.31}}]}, "structures": {"about": "Positions in Å of the reacting groups and the atoms that hold them, with the vacuum along +z. The slab is periodic in its plane, so two bonded atoms may be printed a cell apart. The minima and saddles are r²SCAN+rVV10's.", "the path's start": "Si68 2.69 7.39 11.55; Si86 1.47 9.85 12.96; Si91 1.15 5.16 13.03; N104 2.23 6.52 12.97; H128 3.06 6.34 13.55; N134 1.57 8.72 14.43; H137 0.57 8.54 14.59; H140 1.94 7.79 14.08; As160 2.21 9.15 16.23; Cl161 1.42 7.32 17.14; Cl162 0.07 10.24 16.55; Cl163 4.25 7.98 15.62", "saddle 1": "Si68 2.68 7.40 11.55; Si86 1.52 9.86 12.97; Si91 1.15 5.17 13.03; N104 2.19 6.55 12.97; H128 3.00 6.42 13.59; N134 1.74 8.89 14.52; H137 0.86 9.15 15.09; H140 1.74 7.88 14.26; As160 3.09 9.34 15.83; Cl161 2.19 8.49 17.62; Cl162 -0.23 10.30 16.26; Cl163 4.29 7.53 15.48", "saddle 2": "Si68 2.68 7.39 11.55; Si86 1.53 9.82 13.01; Si91 1.14 5.17 13.03; N104 2.21 6.53 12.96; H128 3.04 6.34 13.55; N134 1.91 8.88 14.49; H137 0.90 8.54 15.40; H140 2.06 7.90 14.17; As160 3.34 9.43 15.57; Cl161 2.18 10.75 16.93; Cl162 -0.02 8.00 16.42; Cl163 3.50 7.57 16.73", "the path's end": "Si68 2.68 7.40 11.56; Si86 1.53 9.81 13.01; Si91 1.15 5.16 13.02; N104 2.20 6.52 12.95; H128 3.00 6.39 13.58; N134 1.88 8.91 14.47; H137 0.37 8.23 16.13; H140 1.85 7.89 14.32; As160 3.14 9.44 15.65; Cl161 1.85 10.67 17.04; Cl162 -0.38 7.63 17.00; Cl163 3.24 7.53 16.76"}, "notes_on_the_results": {"doubts": ["The path's start lies 0.41 eV above the adsorbed complex. No path up to it was converged, so a higher saddle may lie there. Or a much easier way may start from that complex.", "At saddle 1 none of the step's own bonds is clearly forming or breaking: each is either well beyond a bond's length or little changed by the unstable mode, in which Cl161 moves most. So it's either a very loose saddle or that of another motion on the way, such as a group's turning. Values that rest on it are this path's, and a better path may lie lower."]}, "run_times": ["search for the step's paths with the learned potential PET-MAD and D3(BJ) (163 atoms): 12,321 s on 16 vCPUs (AMD EPYC).", "first guesses at the step's saddles with the learned potential PET-MAD and D3(BJ) (163 atoms): 1,012 s on 16 vCPUs (AMD EPYC).", "searches for saddles and their ends with a learned potential, and not DFT, 3 runs (163 atoms): 19 to 356 s each on one shared H100.", "relaxations with a learned potential, and not DFT, 2 runs (161 to 163 atoms): 21 to 48 s each on one shared H100.", "checks of the proposed structures with the learned potential PET-MAD and D3(BJ), 2 runs (163 atoms): 52 to 627 s each on 8 vCPUs (AMD EPYC).", "search for the lowest product with the learned potential PET-MAD and D3(BJ) (163 atoms): 676 s on 16 vCPUs (AMD EPYC).", "single points of a molecule or a capped cluster in HSE06-D3(BJ), ωB97M-V, r²SCAN+rVV10, in a triple-zeta basis, in PySCF, 4 runs (2 to 19 atoms): 8 to 158 s each on 8 vCPUs (AMD EPYC, Intel Xeon).", "CCSD(T) of a molecule or a capped cluster in a triple-zeta basis, with MP2 in a quadruple-zeta one, in PySCF, 3 runs (2 to 17 atoms): 7 to 204 s each on 8 vCPUs (AMD EPYC, Intel Xeon).", "single points of a molecule or a capped cluster in HSE06-D3(BJ), ωB97M-V, r²SCAN+rVV10, in a triple-zeta basis, in PySCF, 4 runs (21 atoms): 173 to 187 s each on 16 vCPUs (AMD EPYC).", "CCSD(T) of a molecule or a capped cluster in a triple-zeta basis, with MP2 in a quadruple-zeta one, in PySCF, 5 runs (19 to 21 atoms): 1,115 to 3,277 s each on 16 vCPUs (AMD EPYC, Intel Xeon)."]}